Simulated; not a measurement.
{"material": "NiAs on AlGaN₂(10-10)", "family": "contacts to nitride semiconductors", "design": {"semiconductor": "AlGaN2", "face": "(10-10)", "contact": "NiAs"}, "name": "NiAs on AlGaN₂(10-10)", "semiconductor": "AlGaN2", "semiconductor_face": "(10-10)", "contact": "NiAs", "contact_structure": "NiAs type", "contact_space_group": "P6_3/mmc", "spin": "none, so any magnetic order is left out", "terminating_element": null, "segregated_element": null, "method": "Periodic cells of alternating semiconductor and contact, each with two interfaces and its own orientation of the contact, which takes the strain. The learned potential PET-MAD chose each cell's endings and arrangement. Our DFT code then relaxed all but the semiconductor's middle in r²SCAN (PAW, 480 eV). A barrier joins r²SCAN's Fermi level to the bulk's HSE06 band edges through the electrostatic potential in that middle, with spin–orbit coupling in the valence edge. It is the named face's, and the interface energy is the mean of that face's and the opposite one's. The interface energy is against the bulk semiconductor and the strained contact, whose strain energy is the learned potential's, at the chemical potentials given, which are in the middle of any range that is left free, and against the pure element for any added atoms. That with no reservoir has each cell at the potentials that favour it least, of those that the two crystals allow with the difference between the two mixed elements held as given. A relaxation has settled once its forces are under 0.12 eV/Å and the next step promises under 0.03 eV, or once they are under 0.35 eV/Å and two steps have gained under 0.03 eV.", "check_against_measurements": {"summary": "This method failed its comparison with measurements on such contacts. Against published electron barriers of 13 contacts on GaN and AlN, it was 1.16 eV off (root mean square), though studies of n-type and p-type layers differ by more than that among themselves. Within one study, the difference between two contacts was 1.00 eV off, which is worse than the 0.42 eV of predicting none. AlGaN₂, BN, most compounds and interface energies are unchecked. That comparison came before the search was made to favour stoichiometric faces, and a rerun of most of its cases was still worse than predicting none. The calculated gaps of GaN and AlN are 3.15 and 5.61 eV, against a measured 3.43 (Liu et al., MRS Proceedings) and 6.02 (Physical Review B 82, 075208, 2010). So these values are this method's, and aren't known to be a real contact's.", "properties": {}}, "notes": ["this face is nonpolar, but the ordered crystal's two sides differ, so the barrier is one side's, and is rough, as the potential's slope in the semiconductor's middle is followed in a straight line to the face", "arsenic's chemical potential is against its layers as r²SCAN relaxed them, which lie much further apart than in grey arsenic", "every interface is clean and at 0 K; the search lets the outer 3 to 4 Å of each crystal mix, which for a reactive metal can take up most or all of the contact, as that may be only 11 Å thick", "the search is short and can miss the lowest arrangement, and the barriers have no image lowering or band bending", "the k-mesh is shifted to leave out the zone's centre, so states at a band's very edge aren't sampled; a negative barrier means that the Fermi level lies in the band, and its size is rough", "VASP supplied the band edges' small steps from the k-mesh to the true extrema, and the spin–orbit shift", "the two mixed elements' chemical potentials differ as the energies of formation of AlN and GaN do, or as nearly as the contact allows", "in choosing the cells, any more or less N than a stoichiometric face has was priced at whichever end of the semiconductor's range of chemical potentials favours it least", "AlGaN₂ is an ordered crystal, which stands for the alloy with equal parts"], "electron_barrier_eV": 1.75, "hole_barrier_eV": 2.43, "hse06_band_gap_eV": 4.18, "interface_energy_J_per_m2": 1.86, "interface_energy_with_no_reservoir_J_per_m2": 1.89, "values_are": "means over the cells", "cells_without_a_result": 0, "barrier_standard_error_eV": 0.16, "barrier_standard_error_is": "from the 0.27 eV by which such a contact's cells usually scatter", "chemical_potentials_against_the_elements_eV": {"Al": -2.6, "Ga": -0.65, "N": -0.65, "Ni": -0.29, "As": -0.29}, "cells": [{"contact_face": "(10-11)", "contact_strains_percent": [1.9, -1.4], "area_angstrom2": 64.1, "formula": "Al36As30Ga36N72Ni31", "electron_barrier_eV": 1.91, "hole_barrier_eV": 2.28, "interface_energy_J_per_m2": 1.86, "rough_electron_barrier_at_the_opposite_face_eV": 1.7, "k_mesh": [4, 4, 1], "largest_force_eV_per_angstrom": 0.111, "relaxation_settled": true, "thickest_mixed_layer_angstrom": 0.0, "contact_atoms": 61, "contact_atoms_over_3.6_angstrom_from_the_semiconductors": 39, "structure_from_the_learned_potential": {"lattice_angstrom": [[-6.291, 0.0, 0.0], [-3.145, -10.195, 0.0], [3.059, 3.076, 38.435]], "species": ["Ni", "Ni", "Ni", "As", "As", "As", "Ni", "Ni", "As", "As", "Ni", "As", "Ni", "Ni", "N", "N", "Al", "Al", "N", "Al", "Al", "N", "Ga", "N", "N", "Ga", "N", "N", "Ga", "Ga", "N", "Al", "Al", "N", "Al", "Al", "N", "N", "N", "N", "N", "N", "Ga", "Ga", "Ga", "Ga", "Al", "N", "Al", "N", "Al", "N", "Al", "N", "Ga", "N", "Ga", "N", "Ga", "N", "Ga", "N", "Al", "N", "Al", "N", "Al", "N", "Al", "N", "Ga", "N", "Ga", "N", "Ga", "N", "Ga", "N", "Al", "N", "Al", "N", "Al", "N", "Al", "N", "Ga", "N", "Ga", "N", "Ga", "N", "Ga", "N", "Al", "N", "Al", "N", "Al", "N", "Al", "N", "Ga", "N", "Ga", "N", "Ga", "N", "Ga", "N", "Al", "N", "Al", "N", "Al", "N", "Al", "N", "Ga", "N", "Ga", "N", "Ga", "N", "Ga", "N", "Al", "Al", "Al", "Al", "N", "N", "N", "N", "N", "Ga", "N", "N", "Ga", "N", "Ga", "Ga", "Al", "N", "Al", "Al", "N", "N", "Al", "N", "N", "N", "N", "Ga", "N", "Ga", "Ga", "Ga", "Ni", "As", "Ni", "As", "As", "Ni", "Ni", "Ni", "As", "As", "As", "Ni", "Ni", "Ni", "As", "As", "As", "Ni", "Ni", "Ni", "As", "As", "As", "Ni", "Ni", "Ni", "As", "As", "As", "Ni", "Ni", "Ni", "As", "As", "As", "Ni", "Ni", "Ni", "As", "As", "As", "Ni", "Ni", "Ni", "As", "As", "As"], "cartesian_positions_angstrom": [[-6.321, -1.94, -15.389], [-5.326, -5.48, -15.308], [-4.365, -8.886, -15.166], [-7.353, -6.087, -14.257], [-1.87, -2.838, -14.086], [-6.258, -9.661, -13.911], [-8.15, -8.321, -14.253], [-2.98, -4.857, -13.862], [-6.206, -0.032, -13.759], [-5.108, -4.078, -13.441], [-3.749, -1.79, -13.429], [-3.601, -7.076, -13.25], [-5.868, -7.475, -13.209], [-6.253, -2.181, -13.008], [-3.212, -1.885, -11.398], [-6.244, -6.944, -11.368], [-3.135, -5.071, -11.317], [-3.155, -0.054, -11.275], [-3.167, -6.973, -11.352], [-6.211, -5.084, -11.268], [-6.302, -0.068, -11.213], [-6.3, -1.899, -11.154], [-7.826, -7.634, -10.53], [-1.549, -4.522, -10.483], [-7.862, -9.589, -10.471], [-1.641, -2.564, -10.49], [-4.737, -9.606, -10.451], [-4.662, -4.512, -10.366], [-4.735, -7.651, -10.424], [-4.696, -2.56, -10.4], [-7.864, -6.991, -8.682], [-7.855, -5.096, -8.622], [-4.716, 0.008, -8.602], [-1.603, -1.901, -8.643], [-1.584, -0.014, -8.598], [-4.7, -5.103, -8.568], [-4.711, -6.993, -8.618], [-4.712, -1.877, -8.596], [-3.15, -9.618, -7.73], [-6.29, -4.518, -7.723], [-6.294, -9.607, -7.722], [-3.126, -4.521, -7.708], [-6.305, -2.548, -7.727], [-3.132, -7.653, -7.725], [-6.298, -7.644, -7.723], [-3.147, -2.554, -7.695], [-3.139, -5.094, -5.887], [-3.142, -6.988, -5.913], [-6.293, -5.087, -5.893], [-6.294, -6.982, -5.912], [-3.145, -10.19, -5.894], [-6.295, -1.888, -5.911], [-6.291, -10.185, -5.89], [-3.145, -1.882, -5.894], [-4.718, -7.645, -4.994], [-4.718, -9.611, -4.994], [-7.864, -7.645, -4.994], [-7.864, -9.611, -4.994], [-1.573, -2.548, -4.994], [-1.573, -4.514, -4.994], [-4.718, -2.548, -4.994], [-4.718, -4.514, -4.994], [-1.573, -5.086, -3.178], [-7.864, -6.978, -3.178], [-4.718, -5.086, -3.178], [-4.718, -6.978, -3.178], [-7.864, -10.184, -3.178], [-4.718, -1.881, -3.178], [-4.718, -10.184, -3.178], [-1.573, -1.881, -3.178], [-3.145, -7.645, -2.27], [-3.145, -9.611, -2.27], [-6.291, -7.645, -2.27], [-6.291, -9.611, -2.27], [-6.291, -2.548, -2.27], [-6.291, -4.514, -2.27], [-3.145, -2.548, -2.27], [-3.145, -4.514, -2.27], [-6.291, -5.086, -0.454], [-6.291, -6.978, -0.454], [-3.145, -5.086, -0.454], [-3.145, -6.978, -0.454], [-6.291, -10.184, -0.454], [-3.145, -1.881, -0.454], [-3.145, -10.184, -0.454], [-6.291, -1.881, -0.454], [-7.864, -7.645, 0.454], [-7.864, -9.611, 0.454], [-4.718, -7.645, 0.454], [-4.718, -9.611, 0.454], [-4.718, -2.548, 0.454], [-4.718, -4.514, 0.454], [-1.573, -2.548, 0.454], [-1.573, -4.514, 0.454], [-4.718, -5.086, 2.27], [-4.718, -6.978, 2.27], [-1.573, -5.086, 2.27], [-7.864, -6.978, 2.27], [-4.718, -10.184, 2.27], [-1.573, -1.881, 2.27], [-7.864, -10.184, 2.27], [-4.718, -1.881, 2.27], [-6.291, -7.645, 3.178], [-6.291, -9.611, 3.178], [-3.145, -7.645, 3.178], [-3.145, -9.611, 3.178], [-3.145, -2.548, 3.178], [-3.145, -4.514, 3.178], [-6.291, -2.548, 3.178], [-6.291, -4.514, 3.178], [-3.145, -5.086, 4.994], [-3.145, -6.978, 4.994], [-6.291, -5.086, 4.994], [-6.291, -6.978, 4.994], [-3.145, -10.184, 4.994], [-6.291, -1.881, 4.994], [-6.291, -10.184, 4.994], [-3.145, -1.881, 4.994], [-4.72, -7.64, 5.905], [-4.717, -9.603, 5.892], [-7.862, -7.639, 5.908], [-7.867, -9.603, 5.893], [-1.57, -2.549, 5.886], [-1.568, -4.513, 5.91], [-4.721, -2.549, 5.886], [-4.72, -4.513, 5.906], [-1.574, 0.024, 7.692], [-4.729, 0.022, 7.693], [-4.715, -5.091, 7.716], [-7.845, -5.089, 7.721], [-1.571, -1.878, 7.706], [-4.729, -1.878, 7.705], [-4.722, -6.979, 7.747], [-7.859, -6.977, 7.749], [-6.301, -9.582, 8.57], [-3.151, -2.565, 8.565], [-3.138, -4.521, 8.602], [-3.151, -9.6, 8.608], [-6.294, -2.559, 8.6], [-6.271, -4.524, 8.663], [-3.149, -7.64, 8.648], [-6.289, -7.624, 8.669], [-3.134, 0.03, 10.343], [-3.164, -1.86, 10.366], [-3.094, -5.084, 10.409], [-0.055, 0.027, 10.415], [-6.316, -1.86, 10.426], [-3.146, -6.973, 10.498], [-6.275, -5.074, 10.514], [-6.298, -6.967, 10.563], [-4.761, -9.554, 11.229], [-7.869, -9.65, 11.25], [-1.565, -4.434, 11.258], [-1.609, -2.519, 11.253], [-4.642, -4.418, 11.317], [-4.735, -2.477, 11.305], [-7.882, -7.679, 11.418], [-4.708, -7.634, 11.492], [-2.079, -0.35, 12.836], [-4.466, -0.524, 12.91], [-1.778, -4.179, 13.197], [-4.044, -4.584, 13.218], [-8.642, -7.824, 13.786], [-4.498, -6.776, 13.885], [-5.701, -3.248, 14.194], [-3.205, -10.171, 14.211], [-1.395, -2.062, 14.091], [-6.504, -5.533, 14.215], [-5.205, -8.873, 14.36], [-7.37, -9.392, 15.171], [-3.216, -2.982, 15.261], [-2.22, -6.109, 15.374], [-4.293, -6.732, 16.392], [-3.117, -10.102, 16.496], [-5.249, -3.337, 16.433], [-6.327, -5.499, 16.592], [-5.348, -8.989, 16.72], [-1.077, -2.054, 16.498], [-7.416, -7.664, 16.846], [-3.342, -0.962, 16.637], [-2.133, -4.282, 16.88], [-4.323, -4.902, 18.012], [-3.25, -8.254, 17.949], [-5.368, -1.53, 18.007], [-6.423, -5.538, 19.013], [-5.346, -8.909, 19.078], [-1.202, -2.095, 18.953], [-2.227, -4.311, 19.276], [-7.482, -7.654, 19.273], [-3.216, -0.864, 19.142], [-3.306, -6.46, 19.557], [-8.502, -9.84, 19.506], [-4.251, -3.02, 19.477], [-6.414, -3.609, 20.424], [-5.408, -7.154, 20.62], [-1.209, -0.222, 20.62], [-2.244, -4.278, 21.692], [-7.598, -7.658, 21.648], [-3.291, -0.856, 21.642], [-4.409, -3.086, 21.828], [-3.433, -6.421, 22.021], [-8.531, -9.924, 21.936], [-5.578, -5.233, 21.948], [-4.176, -8.641, 22.5], [-6.492, -1.852, 22.081]]}, "structure_relaxed_in_r2scan": {"lattice_angstrom": [[-6.291, 0.0, 0.0], [-3.145, -10.195, 0.0], [3.051, 3.123, 38.488]], "species": ["Ni", "Ni", "Ni", "As", "As", "As", "Ni", "Ni", "As", "As", "Ni", "As", "Ni", "Ni", "N", "N", "Al", "Al", "N", "Al", "Al", "N", "Ga", "N", "N", "Ga", "N", "N", "Ga", "Ga", "N", "Al", "Al", "N", "Al", "Al", "N", "N", "N", "N", "N", "N", "Ga", "Ga", "Ga", "Ga", "Al", "N", "Al", "N", "Al", "N", "Al", "N", "Ga", "N", "Ga", "N", "Ga", "N", "Ga", "N", "Al", "N", "Al", "N", "Al", "N", "Al", "N", "Ga", "N", "Ga", "N", "Ga", "N", "Ga", "N", "Al", "N", "Al", "N", "Al", "N", "Al", "N", "Ga", "N", "Ga", "N", "Ga", "N", "Ga", "N", "Al", "N", "Al", "N", "Al", "N", "Al", "N", "Ga", "N", "Ga", "N", "Ga", "N", "Ga", "N", "Al", "N", "Al", "N", "Al", "N", "Al", "N", "Ga", "N", "Ga", "N", "Ga", "N", "Ga", "N", "Al", "Al", "Al", "Al", "N", "N", "N", "N", "N", "Ga", "N", "N", "Ga", "N", "Ga", "Ga", "Al", "N", "Al", "Al", "N", "N", "Al", "N", "N", "N", "N", "Ga", "N", "Ga", "Ga", "Ga", "Ni", "As", "Ni", "As", "As", "Ni", "Ni", "Ni", "As", "As", "As", "Ni", "Ni", "Ni", "As", "As", "As", "Ni", "Ni", "Ni", "As", "As", "As", "Ni", "Ni", "Ni", "As", "As", "As", "Ni", "Ni", "Ni", "As", "As", "As", "Ni", "Ni", "Ni", "As", "As", "As", "Ni", "Ni", "Ni", "As", "As", "As"], "cartesian_positions_angstrom": [[-6.305, -2.002, -15.417], [-5.308, -5.505, -15.361], [-4.334, -8.939, -15.19], [-7.329, -6.147, -14.27], [-1.902, -2.878, -14.125], [-6.252, -9.672, -13.97], [-8.164, -8.378, -14.229], [-2.983, -4.915, -13.899], [-6.19, -0.107, -13.756], [-5.116, -4.117, -13.49], [-3.779, -1.755, -13.526], [-3.6, -7.11, -13.246], [-5.873, -7.55, -13.16], [-6.282, -2.274, -13.03], [-3.212, -1.849, -11.401], [-6.246, -6.928, -11.334], [-3.136, -5.058, -11.336], [-3.147, -0.023, -11.288], [-3.163, -6.956, -11.334], [-6.22, -5.068, -11.283], [-6.301, -0.05, -11.224], [-6.308, -1.878, -11.158], [-7.828, -7.623, -10.521], [-1.555, -4.501, -10.478], [-7.859, -9.575, -10.458], [-1.649, -2.537, -10.497], [-4.73, -9.587, -10.432], [-4.666, -4.491, -10.376], [-4.73, -7.633, -10.416], [-4.698, -2.535, -10.421], [-7.864, -6.982, -8.67], [-7.858, -5.085, -8.632], [-4.714, 0.013, -8.609], [-1.604, -1.892, -8.635], [-1.584, -0.003, -8.603], [-4.7, -5.087, -8.583], [-4.71, -6.979, -8.607], [-4.712, -1.872, -8.594], [-3.148, -9.61, -7.724], [-6.291, -4.511, -7.72], [-6.294, -9.599, -7.714], [-3.127, -4.513, -7.705], [-6.305, -2.543, -7.734], [-3.132, -7.646, -7.723], [-6.298, -7.638, -7.723], [-3.149, -2.549, -7.699], [-3.14, -5.092, -5.892], [-3.142, -6.987, -5.908], [-6.293, -5.085, -5.898], [-6.293, -6.981, -5.909], [-3.145, -10.19, -5.898], [-6.294, -1.888, -5.91], [-6.292, -10.185, -5.894], [-3.145, -1.882, -5.892], [-4.718, -7.645, -4.994], [-4.718, -9.611, -4.994], [-7.864, -7.645, -4.994], [-7.864, -9.611, -4.994], [-1.573, -2.548, -4.994], [-1.573, -4.514, -4.994], [-4.718, -2.548, -4.994], [-4.718, -4.514, -4.994], [-1.573, -5.086, -3.178], [-7.864, -6.978, -3.178], [-4.718, -5.086, -3.178], [-4.718, -6.978, -3.178], [-7.864, -10.184, -3.178], [-4.718, -1.881, -3.178], [-4.718, -10.184, -3.178], [-1.573, -1.881, -3.178], [-3.145, -7.645, -2.27], [-3.145, -9.611, -2.27], [-6.291, -7.645, -2.27], [-6.291, -9.611, -2.27], [-6.291, -2.548, -2.27], [-6.291, -4.514, -2.27], [-3.145, -2.548, -2.27], [-3.145, -4.514, -2.27], [-6.291, -5.086, -0.454], [-6.291, -6.978, -0.454], [-3.145, -5.086, -0.454], [-3.145, -6.978, -0.454], [-6.291, -10.184, -0.454], [-3.145, -1.881, -0.454], [-3.145, -10.184, -0.454], [-6.291, -1.881, -0.454], [-7.864, -7.645, 0.454], [-7.864, -9.611, 0.454], [-4.718, -7.645, 0.454], [-4.718, -9.611, 0.454], [-4.718, -2.548, 0.454], [-4.718, -4.514, 0.454], [-1.573, -2.548, 0.454], [-1.573, -4.514, 0.454], [-4.718, -5.086, 2.27], [-4.718, -6.978, 2.27], [-1.573, -5.086, 2.27], [-7.864, -6.978, 2.27], [-4.718, -10.184, 2.27], [-1.573, -1.881, 2.27], [-7.864, -10.184, 2.27], [-4.718, -1.881, 2.27], [-6.291, -7.645, 3.178], [-6.291, -9.611, 3.178], [-3.145, -7.645, 3.178], [-3.145, -9.611, 3.178], [-3.145, -2.548, 3.178], [-3.145, -4.514, 3.178], [-6.291, -2.548, 3.178], [-6.291, -4.514, 3.178], [-3.145, -5.086, 4.994], [-3.145, -6.978, 4.994], [-6.291, -5.086, 4.994], [-6.291, -6.978, 4.994], [-3.145, -10.184, 4.994], [-6.291, -1.881, 4.994], [-6.291, -10.184, 4.994], [-3.145, -1.881, 4.994], [-4.72, -7.641, 5.911], [-4.717, -9.602, 5.889], [-7.862, -7.64, 5.914], [-7.867, -9.602, 5.889], [-1.57, -2.55, 5.89], [-1.568, -4.512, 5.906], [-4.722, -2.549, 5.891], [-4.72, -4.511, 5.902], [-1.575, 0.024, 7.694], [-4.731, 0.021, 7.695], [-4.717, -5.09, 7.717], [-7.846, -5.09, 7.722], [-1.571, -1.878, 7.701], [-4.732, -1.879, 7.704], [-4.724, -6.979, 7.744], [-7.859, -6.98, 7.749], [-6.302, -9.58, 8.563], [-3.15, -2.564, 8.569], [-3.14, -4.518, 8.594], [-3.152, -9.596, 8.601], [-6.299, -2.559, 8.609], [-6.273, -4.522, 8.657], [-3.151, -7.64, 8.656], [-6.288, -7.626, 8.68], [-3.135, 0.029, 10.342], [-3.162, -1.86, 10.353], [-3.096, -5.078, 10.405], [-0.057, 0.028, 10.415], [-6.323, -1.856, 10.419], [-3.147, -6.969, 10.494], [-6.28, -5.069, 10.515], [-6.298, -6.965, 10.566], [-4.765, -9.559, 11.221], [-7.868, -9.648, 11.23], [-1.57, -4.419, 11.242], [-1.614, -2.49, 11.297], [-4.645, -4.406, 11.299], [-4.734, -2.459, 11.302], [-7.884, -7.688, 11.418], [-4.705, -7.643, 11.506], [-2.08, -0.374, 12.855], [-4.457, -0.536, 12.905], [-1.795, -4.183, 13.182], [-4.052, -4.615, 13.19], [-8.642, -7.834, 13.783], [-4.5, -6.778, 13.892], [-5.685, -3.313, 14.187], [-3.193, -10.126, 14.177], [-1.338, -2.066, 14.092], [-6.516, -5.552, 14.203], [-5.211, -8.883, 14.37], [-7.383, -9.388, 15.179], [-3.204, -2.938, 15.252], [-2.227, -6.133, 15.385], [-4.29, -6.73, 16.404], [-3.168, -10.128, 16.482], [-5.262, -3.34, 16.429], [-6.345, -5.514, 16.589], [-5.372, -8.976, 16.764], [-1.117, -2.061, 16.561], [-7.424, -7.66, 16.864], [-3.347, -0.938, 16.638], [-2.164, -4.274, 16.869], [-4.319, -4.881, 18.012], [-3.229, -8.277, 17.949], [-5.376, -1.535, 18.032], [-6.417, -5.514, 19.008], [-5.318, -8.902, 19.119], [-1.208, -2.098, 18.979], [-2.22, -4.313, 19.301], [-7.491, -7.628, 19.3], [-3.223, -0.838, 19.13], [-3.315, -6.448, 19.532], [-8.505, -9.823, 19.509], [-4.253, -3.007, 19.5], [-6.412, -3.601, 20.463], [-5.404, -7.054, 20.582], [-1.185, -0.254, 20.631], [-2.238, -4.294, 21.719], [-7.549, -7.631, 21.676], [-3.268, -0.839, 21.65], [-4.371, -3.051, 21.855], [-3.375, -6.452, 22.004], [-8.517, -9.915, 21.962], [-5.502, -5.194, 22.003], [-4.17, -8.641, 22.513], [-6.466, -1.844, 22.117]]}}, {"contact_face": "(10-11)", "contact_strains_percent": [1.9, -1.4], "area_angstrom2": 64.1, "formula": "Al36As29Ga36N72Ni29", "electron_barrier_eV": 1.64, "hole_barrier_eV": 2.55, "interface_energy_J_per_m2": 1.91, "rough_electron_barrier_at_the_opposite_face_eV": 1.96, "k_mesh": [4, 4, 1], "largest_force_eV_per_angstrom": 0.065, "relaxation_settled": true, "thickest_mixed_layer_angstrom": 0.0, "contact_atoms": 58, "contact_atoms_over_3.6_angstrom_from_the_semiconductors": 38, "structure_from_the_learned_potential": {"lattice_angstrom": [[-6.291, 0.0, 0.0], [-3.145, -10.195, 0.0], [2.72, 3.232, 37.911]], "species": ["Ni", "Ni", "Ni", "As", "As", "Ni", "Ni", "As", "Ni", "As", "As", "Ni", "As", "Ni", "Ni", "Al", "N", "N", "N", "Al", "Al", "Al", "N", "Ga", "N", "N", "Ga", "N", "Ga", "N", "Ga", "N", "Al", "Al", "Al", "N", "N", "Al", "N", "N", "N", "N", "N", "Ga", "Ga", "Ga", "Ga", "Al", "N", "Al", "N", "Al", "N", "Al", "N", "Ga", "N", "Ga", "N", "Ga", "N", "Ga", "N", "Al", "N", "Al", "N", "Al", "N", "Al", "N", "Ga", "N", "Ga", "N", "Ga", "N", "Ga", "N", "Al", "N", "Al", "N", "Al", "N", "Al", "N", "Ga", "N", "Ga", "N", "Ga", "N", "Ga", "N", "Al", "N", "Al", "N", "Al", "N", "Al", "N", "Ga", "N", "Ga", "N", "Ga", "N", "Ga", "N", "Al", "N", "Al", "N", "Al", "N", "Al", "N", "Ga", "N", "Ga", "N", "Ga", "N", "Ga", "N", "Al", "Al", "Al", "Al", "N", "N", "N", "N", "N", "Ga", "N", "Ga", "N", "N", "Ga", "Ga", "Al", "N", "Al", "Al", "N", "Al", "N", "N", "N", "Ga", "N", "Ga", "N", "N", "Ga", "Ga", "As", "As", "As", "Ni", "As", "As", "Ni", "Ni", "Ni", "Ni", "As", "As", "As", "Ni", "Ni", "Ni", "As", "As", "As", "Ni", "Ni", "Ni", "As", "As", "As", "Ni", "Ni", "Ni", "As", "As", "As", "Ni", "Ni", "Ni", "As", "As", "As", "Ni", "Ni", "Ni", "As", "As", "As"], "cartesian_positions_angstrom": [[-6.155, -1.649, -15.53], [-3.925, -8.797, -15.483], [-5.024, -5.323, -15.344], [-8.214, -8.183, -14.349], [-3.999, -1.323, -14.332], [-1.828, -2.681, -14.323], [-7.371, -5.948, -14.333], [-3.076, -4.743, -14.147], [-6.278, -9.443, -13.893], [-1.076, -0.277, -13.868], [-6.121, -4.047, -13.565], [-3.449, -6.862, -13.282], [-5.723, -7.287, -13.242], [-5.97, -1.816, -13.069], [-3.788, -3.078, -12.839], [-3.158, -0.051, -11.421], [-6.237, -6.928, -11.403], [-3.182, -1.927, -11.358], [-3.162, -6.942, -11.355], [-6.275, -5.042, -11.252], [-3.165, -5.09, -11.235], [-6.312, -0.058, -11.222], [-6.286, -1.888, -11.184], [-7.862, -7.637, -10.553], [-7.854, -9.592, -10.512], [-4.754, -9.603, -10.476], [-1.614, -2.561, -10.469], [-1.576, -4.52, -10.429], [-4.69, -7.648, -10.437], [-4.719, -4.51, -10.36], [-4.71, -2.549, -10.366], [-7.852, -7.0, -8.694], [-4.71, 0.016, -8.625], [-1.588, -0.006, -8.618], [-7.861, -5.106, -8.598], [-1.586, -1.894, -8.633], [-4.719, -6.995, -8.628], [-4.717, -5.108, -8.557], [-4.712, -1.87, -8.58], [-3.149, -9.612, -7.748], [-6.294, -9.609, -7.729], [-6.297, -4.517, -7.706], [-3.138, -4.522, -7.704], [-3.131, -7.65, -7.734], [-6.297, -7.65, -7.725], [-6.302, -2.544, -7.71], [-3.14, -2.551, -7.695], [-3.142, -5.094, -5.885], [-3.142, -6.989, -5.919], [-6.293, -5.09, -5.886], [-6.293, -6.985, -5.914], [-3.145, -10.184, -5.902], [-6.294, -1.883, -5.903], [-6.291, -10.185, -5.895], [-3.144, -1.882, -5.895], [-4.718, -7.645, -4.994], [-4.718, -9.611, -4.994], [-7.864, -7.645, -4.994], [-7.864, -9.611, -4.994], [-1.573, -2.548, -4.994], [-1.573, -4.514, -4.994], [-4.718, -2.548, -4.994], [-4.718, -4.514, -4.994], [-1.573, -5.086, -3.178], [-7.864, -6.978, -3.178], [-4.718, -5.086, -3.178], [-4.718, -6.978, -3.178], [-7.864, -10.184, -3.178], [-4.718, -1.881, -3.178], [-4.718, -10.184, -3.178], [-1.573, -1.881, -3.178], [-3.145, -7.645, -2.27], [-3.145, -9.611, -2.27], [-6.291, -7.645, -2.27], [-6.291, -9.611, -2.27], [-6.291, -2.548, -2.27], [-6.291, -4.514, -2.27], [-3.145, -2.548, -2.27], [-3.145, -4.514, -2.27], [-6.291, -5.086, -0.454], [-6.291, -6.978, -0.454], [-3.145, -5.086, -0.454], [-3.145, -6.978, -0.454], [-6.291, -10.184, -0.454], [-3.145, -1.881, -0.454], [-3.145, -10.184, -0.454], [-6.291, -1.881, -0.454], [-7.864, -7.645, 0.454], [-7.864, -9.611, 0.454], [-4.718, -7.645, 0.454], [-4.718, -9.611, 0.454], [-4.718, -2.548, 0.454], [-4.718, -4.514, 0.454], [-1.573, -2.548, 0.454], [-1.573, -4.514, 0.454], [-4.718, -5.086, 2.27], [-4.718, -6.978, 2.27], [-1.573, -5.086, 2.27], [-7.864, -6.978, 2.27], [-4.718, -10.184, 2.27], [-1.573, -1.881, 2.27], [-7.864, -10.184, 2.27], [-4.718, -1.881, 2.27], [-6.291, -7.645, 3.178], [-6.291, -9.611, 3.178], [-3.145, -7.645, 3.178], [-3.145, -9.611, 3.178], [-3.145, -2.548, 3.178], [-3.145, -4.514, 3.178], [-6.291, -2.548, 3.178], [-6.291, -4.514, 3.178], [-3.145, -5.086, 4.994], [-3.145, -6.978, 4.994], [-6.291, -5.086, 4.994], [-6.291, -6.978, 4.994], [-3.145, -10.184, 4.994], [-6.291, -1.881, 4.994], [-6.291, -10.184, 4.994], [-3.145, -1.881, 4.994], [-4.718, -7.641, 5.889], [-4.719, -9.606, 5.904], [-7.865, -7.647, 5.881], [-7.862, -9.612, 5.911], [-1.57, -2.546, 5.896], [-1.572, -4.507, 5.901], [-4.719, -2.543, 5.907], [-4.721, -4.507, 5.906], [-1.571, 0.01, 7.701], [-7.863, -5.082, 7.701], [-4.709, 0.005, 7.713], [-4.725, -5.077, 7.71], [-7.875, -6.978, 7.699], [-4.723, -6.976, 7.716], [-1.561, -1.879, 7.733], [-4.716, -1.886, 7.758], [-3.141, -4.505, 8.603], [-6.31, -7.648, 8.579], [-3.147, -9.616, 8.614], [-3.144, -7.647, 8.594], [-6.303, -4.503, 8.633], [-6.278, -9.615, 8.636], [-3.122, -2.546, 8.635], [-6.299, -2.552, 8.652], [-3.176, -5.075, 10.393], [-6.336, -6.963, 10.384], [-6.277, -0.003, 10.395], [-3.127, -0.002, 10.439], [-3.154, -6.968, 10.428], [-6.285, -5.076, 10.446], [-3.087, -1.876, 10.485], [-6.306, -1.882, 10.547], [-7.863, -9.544, 11.22], [-4.749, -7.604, 11.238], [-4.715, -4.494, 11.267], [-4.689, -2.593, 11.291], [-1.596, -4.525, 11.328], [-4.685, -9.572, 11.329], [-7.873, -7.558, 11.382], [-1.57, -2.534, 11.571], [-2.048, -5.23, 13.118], [-8.016, -9.646, 13.164], [-4.291, -10.009, 13.199], [-4.322, -4.677, 13.277], [-5.338, -6.782, 13.414], [-3.649, -2.379, 13.588], [-7.663, -7.405, 13.833], [-1.45, -1.884, 14.117], [-6.551, -5.106, 14.599], [-5.264, -8.56, 14.819], [-3.192, -7.831, 15.531], [-4.398, -4.531, 15.588], [-5.725, -1.205, 15.613], [-3.458, -2.306, 15.892], [-7.578, -9.17, 15.929], [-2.265, -5.727, 16.036], [-1.282, -3.514, 15.961], [-6.522, -7.016, 16.141], [-2.44, -0.221, 16.221], [-3.462, -9.731, 17.14], [-4.387, -6.438, 17.19], [-5.543, -2.956, 17.209], [-7.595, -9.164, 18.289], [-2.36, -5.771, 18.358], [-3.393, -2.357, 18.268], [-2.293, -0.196, 18.649], [-6.534, -6.973, 18.509], [-1.304, -3.595, 18.513], [-4.418, -8.231, 18.764], [-5.468, -4.806, 18.717], [-6.558, -1.434, 18.782], [-4.469, -0.838, 19.764], [-8.591, -7.564, 19.886], [-3.362, -4.222, 19.802], [-2.361, -0.216, 21.054], [-6.386, -6.926, 20.849], [-1.276, -3.61, 20.994], [-6.419, -1.421, 21.308], [-4.355, -8.284, 21.169], [-5.403, -4.758, 21.155], [-8.533, -9.457, 21.313], [-3.35, -6.04, 21.46], [-4.297, -2.642, 21.304]]}, "structure_relaxed_in_r2scan": {"lattice_angstrom": [[-6.291, 0.0, 0.0], [-3.145, -10.195, 0.0], [2.691, 3.165, 37.948]], "species": ["Ni", "Ni", "Ni", "As", "As", "Ni", "Ni", "As", "Ni", "As", "As", "Ni", "As", "Ni", "Ni", "Al", "N", "N", "N", "Al", "Al", "Al", "N", "Ga", "N", "N", "Ga", "N", "Ga", "N", "Ga", "N", "Al", "Al", "Al", "N", "N", "Al", "N", "N", "N", "N", "N", "Ga", "Ga", "Ga", "Ga", "Al", "N", "Al", "N", "Al", "N", "Al", "N", "Ga", "N", "Ga", "N", "Ga", "N", "Ga", "N", "Al", "N", "Al", "N", "Al", "N", "Al", "N", "Ga", "N", "Ga", "N", "Ga", "N", "Ga", "N", "Al", "N", "Al", "N", "Al", "N", "Al", "N", "Ga", "N", "Ga", "N", "Ga", "N", "Ga", "N", "Al", "N", "Al", "N", "Al", "N", "Al", "N", "Ga", "N", "Ga", "N", "Ga", "N", "Ga", "N", "Al", "N", "Al", "N", "Al", "N", "Al", "N", "Ga", "N", "Ga", "N", "Ga", "N", "Ga", "N", "Al", "Al", "Al", "Al", "N", "N", "N", "N", "N", "Ga", "N", "Ga", "N", "N", "Ga", "Ga", "Al", "N", "Al", "Al", "N", "Al", "N", "N", "N", "Ga", "N", "Ga", "N", "N", "Ga", "Ga", "As", "As", "As", "Ni", "As", "As", "Ni", "Ni", "Ni", "Ni", "As", "As", "As", "Ni", "Ni", "Ni", "As", "As", "As", "Ni", "Ni", "Ni", "As", "As", "As", "Ni", "Ni", "Ni", "As", "As", "As", "Ni", "Ni", "Ni", "As", "As", "As", "Ni", "Ni", "Ni", "As", "As", "As"], "cartesian_positions_angstrom": [[-6.134, -1.62, -15.538], [-3.966, -8.742, -15.497], [-5.008, -5.259, -15.313], [-8.223, -8.126, -14.412], [-3.976, -1.3, -14.338], [-1.789, -2.65, -14.344], [-7.34, -5.911, -14.345], [-3.03, -4.71, -14.159], [-6.283, -9.402, -13.928], [-1.072, -0.247, -13.887], [-6.101, -4.013, -13.544], [-3.448, -6.824, -13.279], [-5.732, -7.261, -13.258], [-5.967, -1.786, -13.094], [-3.764, -3.056, -12.873], [-3.161, -0.045, -11.45], [-6.236, -6.916, -11.384], [-3.181, -1.917, -11.333], [-3.164, -6.93, -11.338], [-6.274, -5.032, -11.251], [-3.173, -5.067, -11.263], [-6.315, -0.044, -11.253], [-6.281, -1.87, -11.181], [-7.862, -7.628, -10.563], [-7.857, -9.583, -10.507], [-4.756, -9.599, -10.47], [-1.609, -2.547, -10.477], [-1.581, -4.508, -10.421], [-4.692, -7.642, -10.444], [-4.723, -4.505, -10.339], [-4.711, -2.545, -10.379], [-7.852, -6.996, -8.682], [-4.712, 0.017, -8.646], [-1.589, -0.002, -8.637], [-7.865, -5.099, -8.61], [-1.584, -1.891, -8.618], [-4.719, -6.995, -8.616], [-4.718, -5.105, -8.564], [-4.713, -1.869, -8.569], [-3.148, -9.611, -7.74], [-6.295, -9.607, -7.724], [-6.3, -4.514, -7.697], [-3.138, -4.519, -7.694], [-3.131, -7.652, -7.74], [-6.298, -7.651, -7.73], [-6.301, -2.543, -7.716], [-3.141, -2.55, -7.702], [-3.142, -5.094, -5.892], [-3.142, -6.99, -5.911], [-6.294, -5.091, -5.894], [-6.293, -6.986, -5.905], [-3.145, -10.185, -5.913], [-6.294, -1.884, -5.893], [-6.292, -10.186, -5.906], [-3.143, -1.884, -5.886], [-4.718, -7.645, -4.994], [-4.718, -9.611, -4.994], [-7.864, -7.645, -4.994], [-7.864, -9.611, -4.994], [-1.573, -2.548, -4.994], [-1.573, -4.514, -4.994], [-4.718, -2.548, -4.994], [-4.718, -4.514, -4.994], [-1.573, -5.086, -3.178], [-7.864, -6.978, -3.178], [-4.718, -5.086, -3.178], [-4.718, -6.978, -3.178], [-7.864, -10.184, -3.178], [-4.718, -1.881, -3.178], [-4.718, -10.184, -3.178], [-1.573, -1.881, -3.178], [-3.145, -7.645, -2.27], [-3.145, -9.611, -2.27], [-6.291, -7.645, -2.27], [-6.291, -9.611, -2.27], [-6.291, -2.548, -2.27], [-6.291, -4.514, -2.27], [-3.145, -2.548, -2.27], [-3.145, -4.514, -2.27], [-6.291, -5.086, -0.454], [-6.291, -6.978, -0.454], [-3.145, -5.086, -0.454], [-3.145, -6.978, -0.454], [-6.291, -10.184, -0.454], [-3.145, -1.881, -0.454], [-3.145, -10.184, -0.454], [-6.291, -1.881, -0.454], [-7.864, -7.645, 0.454], [-7.864, -9.611, 0.454], [-4.718, -7.645, 0.454], [-4.718, -9.611, 0.454], [-4.718, -2.548, 0.454], [-4.718, -4.514, 0.454], [-1.573, -2.548, 0.454], [-1.573, -4.514, 0.454], [-4.718, -5.086, 2.27], [-4.718, -6.978, 2.27], [-1.573, -5.086, 2.27], [-7.864, -6.978, 2.27], [-4.718, -10.184, 2.27], [-1.573, -1.881, 2.27], [-7.864, -10.184, 2.27], [-4.718, -1.881, 2.27], [-6.291, -7.645, 3.178], [-6.291, -9.611, 3.178], [-3.145, -7.645, 3.178], [-3.145, -9.611, 3.178], [-3.145, -2.548, 3.178], [-3.145, -4.514, 3.178], [-6.291, -2.548, 3.178], [-6.291, -4.514, 3.178], [-3.145, -5.086, 4.994], [-3.145, -6.978, 4.994], [-6.291, -5.086, 4.994], [-6.291, -6.978, 4.994], [-3.145, -10.184, 4.994], [-6.291, -1.881, 4.994], [-6.291, -10.184, 4.994], [-3.145, -1.881, 4.994], [-4.718, -7.641, 5.898], [-4.718, -9.604, 5.896], [-7.866, -7.648, 5.89], [-7.861, -9.611, 5.903], [-1.569, -2.547, 5.906], [-1.571, -4.506, 5.892], [-4.719, -2.543, 5.918], [-4.72, -4.505, 5.898], [-1.569, 0.011, 7.705], [-7.862, -5.08, 7.705], [-4.708, 0.007, 7.718], [-4.724, -5.074, 7.714], [-7.875, -6.977, 7.692], [-4.721, -6.974, 7.711], [-1.556, -1.879, 7.727], [-4.715, -1.885, 7.754], [-3.138, -4.497, 8.59], [-6.31, -7.644, 8.592], [-3.145, -9.61, 8.604], [-3.143, -7.643, 8.61], [-6.301, -4.497, 8.62], [-6.275, -9.607, 8.622], [-3.118, -2.541, 8.649], [-6.297, -2.548, 8.676], [-3.173, -5.065, 10.397], [-6.333, -6.956, 10.374], [-6.273, 0.006, 10.403], [-3.122, 0.007, 10.443], [-3.152, -6.956, 10.42], [-6.281, -5.071, 10.449], [-3.08, -1.866, 10.472], [-6.3, -1.875, 10.548], [-7.857, -9.527, 11.2], [-4.749, -7.587, 11.254], [-4.712, -4.476, 11.238], [-4.678, -2.58, 11.321], [-1.591, -4.512, 11.308], [-4.678, -9.554, 11.316], [-7.871, -7.555, 11.397], [-1.574, -2.531, 11.596], [-2.028, -5.232, 13.124], [-8.001, -9.662, 13.185], [-4.292, -9.985, 13.21], [-4.31, -4.679, 13.269], [-5.297, -6.761, 13.423], [-3.632, -2.387, 13.583], [-7.64, -7.411, 13.816], [-1.418, -1.862, 14.123], [-6.547, -5.134, 14.605], [-5.29, -8.547, 14.81], [-3.224, -7.81, 15.556], [-4.398, -4.516, 15.596], [-5.73, -1.183, 15.586], [-3.455, -2.307, 15.892], [-7.608, -9.176, 15.891], [-2.281, -5.709, 16.066], [-1.275, -3.528, 15.958], [-6.548, -7.018, 16.146], [-2.4, -0.224, 16.208], [-3.441, -9.769, 17.187], [-4.408, -6.397, 17.199], [-5.559, -2.924, 17.188], [-7.596, -9.177, 18.287], [-2.354, -5.761, 18.374], [-3.401, -2.358, 18.258], [-2.325, -0.171, 18.651], [-6.527, -6.988, 18.517], [-1.311, -3.592, 18.526], [-4.402, -8.227, 18.742], [-5.484, -4.795, 18.692], [-6.578, -1.439, 18.808], [-4.473, -0.864, 19.779], [-8.614, -7.597, 19.867], [-3.378, -4.226, 19.81], [-2.386, -0.223, 21.081], [-6.453, -6.949, 20.876], [-1.315, -3.621, 21.02], [-6.493, -1.434, 21.263], [-4.415, -8.295, 21.168], [-5.468, -4.786, 21.124], [-8.575, -9.479, 21.332], [-3.406, -6.062, 21.474], [-4.347, -2.679, 21.324]]}}, {"contact_face": "(0001)", "contact_strains_percent": [0.8, -5.7], "area_angstrom2": 32.1, "formula": "Al18As18Ga18N36Ni19", "electron_barrier_eV": 1.71, "hole_barrier_eV": 2.48, "interface_energy_J_per_m2": 1.8, "rough_electron_barrier_at_the_opposite_face_eV": 1.55, "k_mesh": [6, 6, 1], "largest_force_eV_per_angstrom": 0.023, "relaxation_settled": true, "thickest_mixed_layer_angstrom": 0.0, "contact_atoms": 37, "contact_atoms_over_3.6_angstrom_from_the_semiconductors": 27, "structure_from_the_learned_potential": {"lattice_angstrom": [[3.145, 5.098, 0.0], [-3.145, 5.098, 0.0], [1.308, -0.907, 41.185]], "species": ["Ni", "Ni", "Ni", "As", "As", "As", "Ni", "Ni", "N", "N", "Al", "Al", "Ga", "Ga", "N", "N", "N", "N", "Al", "Al", "N", "N", "Ga", "Ga", "Al", "N", "Al", "N", "Ga", "N", "Ga", "N", "Al", "N", "Al", "N", "Ga", "N", "Ga", "N", "Al", "N", "Al", "N", "Ga", "N", "Ga", "N", "Al", "N", "Al", "N", "Ga", "N", "Ga", "N", "Al", "N", "Al", "N", "Ga", "N", "Ga", "N", "Al", "Al", "N", "N", "N", "N", "Ga", "Ga", "Al", "Al", "N", "N", "Ga", "N", "N", "Ga", "Ni", "Ni", "As", "As", "As", "Ni", "Ni", "Ni", "As", "As", "As", "Ni", "Ni", "Ni", "As", "As", "As", "Ni", "Ni", "Ni", "As", "As", "As", "Ni", "Ni", "Ni", "As", "As", "As"], "cartesian_positions_angstrom": [[0.225, 8.927, -15.546], [0.113, 1.904, -15.529], [0.046, 5.396, -15.429], [1.222, 3.725, -14.36], [1.243, 7.021, -14.212], [-1.959, 5.396, -13.924], [0.002, 8.608, -13.165], [0.118, 2.169, -13.071], [-0.006, 3.146, -11.387], [-0.002, 8.391, -11.29], [-3.131, 5.155, -11.27], [-0.011, 4.966, -11.152], [1.545, 7.646, -10.482], [-1.55, 7.652, -10.474], [1.545, 5.688, -10.455], [-1.546, 5.69, -10.414], [1.569, 3.208, -8.644], [-1.571, 3.201, -8.645], [1.575, 5.094, -8.589], [-1.574, 5.089, -8.576], [-0.002, 0.581, -7.721], [0.002, 5.677, -7.716], [-0.0, 2.548, -7.721], [-0.001, 7.646, -7.719], [0.002, 5.103, -5.886], [-0.0, 3.21, -5.912], [-0.0, 0.007, -5.887], [-0.0, 8.309, -5.913], [-1.573, 2.55, -4.994], [1.573, 5.681, -4.994], [1.573, 2.55, -4.994], [-1.573, 5.681, -4.994], [1.573, 5.109, -3.178], [1.573, 3.217, -3.178], [-1.573, 5.109, -3.178], [-1.573, 3.217, -3.178], [0.0, 2.55, -2.27], [0.0, 0.584, -2.27], [0.0, 7.647, -2.27], [0.0, 5.681, -2.27], [0.0, 0.012, -0.454], [0.0, 8.314, -0.454], [0.0, 5.109, -0.454], [0.0, 3.217, -0.454], [1.573, 2.55, 0.454], [-1.573, 5.681, 0.454], [-1.573, 2.55, 0.454], [1.573, 5.681, 0.454], [-1.573, 5.109, 2.27], [-1.573, 3.217, 2.27], [1.573, 5.109, 2.27], [1.573, 3.217, 2.27], [0.0, 7.647, 3.178], [0.0, 5.681, 3.178], [0.0, 2.55, 3.178], [0.0, 0.584, 3.178], [0.0, 5.109, 4.994], [0.0, 3.217, 4.994], [0.0, 0.012, 4.994], [0.0, 8.314, 4.994], [-1.573, 2.551, 5.891], [1.572, 5.686, 5.904], [1.573, 2.552, 5.891], [-1.573, 5.687, 5.904], [-1.572, 5.112, 7.707], [1.574, 5.113, 7.71], [-1.573, 3.216, 7.723], [1.575, 3.218, 7.73], [0.002, 5.683, 8.618], [-0.002, 0.582, 8.62], [0.004, 2.539, 8.598], [-0.001, 7.639, 8.603], [-0.027, 5.124, 10.441], [-3.114, 5.124, 10.448], [-0.029, 3.235, 10.453], [0.041, 8.335, 10.474], [1.582, 7.524, 11.197], [-1.57, 5.801, 11.219], [1.575, 5.641, 11.297], [1.576, 2.639, 11.335], [1.448, 4.687, 13.02], [-1.584, 6.032, 13.107], [0.403, 2.814, 13.986], [0.339, 9.524, 14.127], [0.358, 6.244, 14.304], [-1.646, 2.837, 15.399], [1.481, 4.424, 15.482], [-1.738, 6.274, 15.503], [-0.578, 7.908, 16.772], [-0.606, 1.109, 16.707], [-0.598, 4.506, 16.697], [1.435, 4.578, 18.012], [-1.715, 2.763, 18.009], [-1.642, 6.175, 18.011], [0.367, 2.803, 19.212], [0.363, 6.211, 19.393], [-2.787, 4.499, 19.263], [1.441, 4.463, 20.566], [-1.64, 2.859, 20.577], [-1.723, 6.187, 20.567], [-0.59, 7.901, 21.797], [-0.594, 1.096, 21.828], [-0.598, 4.498, 21.935], [1.476, 4.524, 23.137], [-1.743, 2.715, 23.133], [-1.637, 6.254, 23.128], [0.371, 2.797, 24.378], [0.365, 6.211, 24.523], [-2.804, 4.499, 24.348]]}, "structure_relaxed_in_r2scan": {"lattice_angstrom": [[3.145, 5.098, 0.0], [-3.145, 5.098, 0.0], [1.167, -0.878, 41.193]], "species": ["Ni", "Ni", "Ni", "As", "As", "As", "Ni", "Ni", "N", "N", "Al", "Al", "Ga", "Ga", "N", "N", "N", "N", "Al", "Al", "N", "N", "Ga", "Ga", "Al", "N", "Al", "N", "Ga", "N", "Ga", "N", "Al", "N", "Al", "N", "Ga", "N", "Ga", "N", "Al", "N", "Al", "N", "Ga", "N", "Ga", "N", "Al", "N", "Al", "N", "Ga", "N", "Ga", "N", "Al", "N", "Al", "N", "Ga", "N", "Ga", "N", "Al", "Al", "N", "N", "N", "N", "Ga", "Ga", "Al", "Al", "N", "N", "Ga", "N", "N", "Ga", "Ni", "Ni", "As", "As", "As", "Ni", "Ni", "Ni", "As", "As", "As", "Ni", "Ni", "Ni", "As", "As", "As", "Ni", "Ni", "Ni", "As", "As", "As", "Ni", "Ni", "Ni", "As", "As", "As"], "cartesian_positions_angstrom": [[0.33, 8.9, -15.513], [0.221, 1.848, -15.504], [0.174, 5.343, -15.452], [1.316, 3.653, -14.375], [1.324, 6.994, -14.235], [-1.857, 5.343, -13.887], [0.071, 8.565, -13.141], [0.166, 2.104, -13.04], [0.005, 3.162, -11.38], [0.008, 8.42, -11.254], [-3.137, 5.183, -11.304], [-0.031, 4.996, -11.212], [1.557, 7.661, -10.483], [-1.545, 7.67, -10.474], [1.53, 5.699, -10.454], [-1.548, 5.706, -10.401], [1.569, 3.216, -8.626], [-1.567, 3.207, -8.627], [1.568, 5.105, -8.61], [-1.575, 5.099, -8.592], [-0.005, 0.586, -7.716], [0.0, 5.684, -7.707], [0.001, 2.551, -7.722], [-0.0, 7.65, -7.725], [0.001, 5.105, -5.894], [0.0, 3.21, -5.901], [-0.002, 0.007, -5.897], [0.0, 8.309, -5.904], [-1.573, 2.55, -4.994], [1.573, 5.681, -4.994], [1.573, 2.55, -4.994], [-1.573, 5.681, -4.994], [1.573, 5.109, -3.178], [1.573, 3.217, -3.178], [-1.573, 5.109, -3.178], [-1.573, 3.217, -3.178], [0.0, 2.55, -2.27], [0.0, 0.584, -2.27], [0.0, 7.647, -2.27], [0.0, 5.681, -2.27], [0.0, 0.012, -0.454], [0.0, 8.314, -0.454], [0.0, 5.109, -0.454], [0.0, 3.217, -0.454], [1.573, 2.55, 0.454], [-1.573, 5.681, 0.454], [-1.573, 2.55, 0.454], [1.573, 5.681, 0.454], [-1.573, 5.109, 2.27], [-1.573, 3.217, 2.27], [1.573, 5.109, 2.27], [1.573, 3.217, 2.27], [0.0, 7.647, 3.178], [0.0, 5.681, 3.178], [0.0, 2.55, 3.178], [0.0, 0.584, 3.178], [0.0, 5.109, 4.994], [0.0, 3.217, 4.994], [0.0, 0.012, 4.994], [0.0, 8.314, 4.994], [-1.573, 2.549, 5.9], [1.574, 5.685, 5.894], [1.575, 2.551, 5.902], [-1.572, 5.688, 5.894], [-1.569, 5.117, 7.712], [1.577, 5.116, 7.713], [-1.566, 3.22, 7.715], [1.583, 3.22, 7.727], [0.008, 5.695, 8.598], [0.001, 0.59, 8.604], [0.009, 2.545, 8.612], [0.01, 7.648, 8.625], [-0.023, 5.141, 10.436], [-3.116, 5.134, 10.45], [-0.017, 3.25, 10.432], [0.059, 8.343, 10.47], [1.609, 7.547, 11.245], [-1.569, 5.825, 11.184], [1.574, 5.659, 11.286], [1.586, 2.664, 11.37], [1.412, 4.635, 12.998], [-1.611, 6.024, 13.081], [0.307, 2.775, 13.948], [0.282, 9.539, 14.146], [0.3, 6.198, 14.343], [-1.724, 2.833, 15.419], [1.386, 4.383, 15.463], [-1.837, 6.257, 15.48], [-0.645, 7.888, 16.769], [-0.691, 1.084, 16.677], [-0.667, 4.492, 16.703], [1.364, 4.577, 18.021], [-1.795, 2.702, 18.032], [-1.702, 6.161, 18.014], [0.305, 2.778, 19.206], [0.297, 6.181, 19.427], [-2.852, 4.479, 19.229], [1.395, 4.415, 20.58], [-1.71, 2.864, 20.575], [-1.779, 6.15, 20.578], [-0.637, 7.875, 21.832], [-0.646, 1.081, 21.816], [-0.653, 4.471, 21.957], [1.424, 4.527, 23.129], [-1.782, 2.677, 23.148], [-1.693, 6.226, 23.138], [0.331, 2.773, 24.402], [0.322, 6.197, 24.558], [-2.855, 4.477, 24.349]]}}], "notes_on_the_results": {"notes": ["the search could add or remove atoms at the chemical potentials given, as if from a reservoir, and the interface energy includes what that gained; had the two crystals been their only source, with pure elements left over or the alloy's proportions shifted, the same cells would give 1.89 J/m², or less if those elements reacted in turn"]}, "run_times": ["structure search with the learned potential PET-MAD, 3 runs (109 to 205 atoms): 481 to 1,225 s each on 16 vCPUs (AMD EPYC, Intel Xeon).", "r²SCAN relaxation in our DFT code, 3 runs (109 to 205 atoms): 269 to 468 s each on 16 vCPUs (AMD EPYC, Intel Xeon).", "r²SCAN single point in our DFT code (205 atoms): 2,250 s on 16 vCPUs (AMD EPYC).", "r²SCAN single point in our DFT code, 2 runs (109 to 202 atoms): 243 to 510 s each on 16 vCPUs (AMD EPYC, Intel Xeon)."]}